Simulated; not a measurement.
{"formula": "BaAgSb", "space_group": "P-6m2", "property": "electric field gradients and quadrupole couplings", "method": {"name": "r²SCAN+rVV10", "program": "dft", "known_error": "In our tests on 74 crystals, 83 quadrupole couplings of various elements lay typically 10% from the measured ones, and within 25% four times in five, though small ones can be far off."}, "notes": ["The gradients are for atoms at rest. Vzz is the tensor's principal value of largest size. A coupling is the size of eQVzz/h, for the isotope's tabulated quadrupole moment Q (Stone, IAEA, INDC(NDS)-0833, 2021).", "Spin–orbit coupling is left out, which can move the gradients at and beside Sb. In our tests it moved some heavy elements' by next to nothing, and Bi's in Bi₂Se₃ by over half."], "caution": "The crystal's structure or ground state is in some doubt; see the notes after the results.", "values": {"sites": {"Ba": {"Vzz_1e21_V_per_m2": -4.16, "asymmetry": 0.0, "isotope": "137Ba", "quadrupole_coupling_size_MHz": 23.8, "highest_NQR_line_MHz": 11.9}, "Ag": {"Vzz_1e21_V_per_m2": 19.1, "asymmetry": 0.0}, "Sb": {"Vzz_1e21_V_per_m2": -14.3, "asymmetry": 0.0, "Vzz_axis": "along c", "isotope": "121Sb", "quadrupole_coupling_size_MHz": 187, "highest_NQR_line_MHz": 56.2}}}, "structure": {"cell": {"a": 4.793, "c": 4.74}, "sites": [["Ba", "1a", 0, 0, 0], ["Ag", "1d", "1/3", "2/3", 0.5], ["Sb", "1f", "2/3", "1/3", 0.5]], "relaxed_in": "r²SCAN+rVV10", "starting_structure": "a calculated one from the Alexandria database"}, "ground_state": {"method": "r²SCAN+rVV10", "program": "dft", "energy_above_hull_meV_per_atom": 33, "magnetic_order": "none"}, "notes_on_the_results": {"notes": ["By Löwdin's projections, Sb's p orbital along the axis of Vzz holds 1.42 electrons, and the two across it 1.31 each on average. These counts move charge from anions to cations, so they compare only between sites with like neighbours, and to about 0.03 electron. In our tests an imbalance of under 0.2 electron followed the gradient poorly.", "The remaining notes are on the crystal's structure and ground state.", "The crystal lies 33 meV per atom above another structure of this formula, one from the Materials Project in space group P6_3/mmc.", "In r²SCAN+rVV10, a gap as narrow as this crystal's is often half the real one, or less.", "Spin–orbit coupling takes the ground state's density of states at the Fermi level from 0.00 to 0.12 per eV per atom."]}, "run_times": {"this_property": ["r²SCAN+rVV10 single point with electric field gradients (3 atoms, 12,696 k-points): 17 s on 16 vCPUs (AMD EPYC).", "r²SCAN+rVV10 single point with electric field gradients (3 atoms, 17×17×17 k-mesh): 15 s on 4 vCPUs (AMD EPYC).", "r²SCAN+rVV10 single point (3 atoms, 14×14×14 k-mesh): 28 s on 4 vCPUs (Intel Xeon).", "Together these used 7.4 vCPU-minutes."]}}